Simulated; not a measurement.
{"formula": "Sr2Ir5Zn12", "space_group": "R-3m", "property": "electric field gradients and quadrupole couplings", "method": {"name": "r²SCAN", "program": "dft", "known_error": "These runs use the DFT code's usual PAW data, as the ground state did."}, "notes": ["The gradients are for atoms at rest. Vzz is the tensor's principal value of largest size. A coupling is the size of eQVzz/h, for the isotope's tabulated quadrupole moment Q (Stone, IAEA, INDC(NDS)-0833, 2021). A site's number counts its element's sites in the structure's order.", "Spin–orbit coupling is left out, which can move the gradients at and beside Ir. In our tests it moved some heavy elements' by next to nothing, and Bi's in Bi₂Se₃ by over half.", "The gradients are those of the magnetic state, whose order, uneven filling of the orbitals or slight distortion can give a site a gradient or an asymmetry that the structure's symmetry forbids. Where it makes a site's atoms differ, the largest is given. An NQR line leaves out the hyperfine field of that order, which would split it."], "caution": "Some of these results are doubtful; see the notes after them.", "structure": {"cell": {"a": 9.12, "c": 13.099}, "sites": [["Sr", "6c", 0, 0, 0.3379], ["Ir", "6c", 0, 0, 0.096], ["Ir", "9d", 0.5, 0, 0.5], ["Zn", "18f", 0.2843, 0, 0], ["Zn", "18h", 0.1587, 0.8413, 0.1819]], "relaxed_in": "r²SCAN", "starting_structure": "a calculated one from the Alexandria database"}, "values": {"sites": {"Sr": {"Vzz_1e21_V_per_m2": -0.83, "asymmetry": 0.0, "isotope": "87Sr", "quadrupole_coupling_size_MHz": 6.09, "highest_NQR_line_MHz": 1.02}, "Ir1": {"Vzz_1e21_V_per_m2": 19.2, "asymmetry": 0.0, "Vzz_axis": "along c (towards a neighbouring Ir)", "isotope": "191Ir", "quadrupole_coupling_size_MHz": 378, "highest_NQR_line_MHz": 189}, "Ir2": {"Vzz_1e21_V_per_m2": 6.48, "asymmetry": 0.74, "Vzz_axis": "at right angles to c", "isotope": "191Ir", "quadrupole_coupling_size_MHz": 128, "highest_NQR_line_MHz": 69.5}, "Zn1": {"Vzz_1e21_V_per_m2": -9.01, "asymmetry": 0.23, "isotope": "67Zn", "quadrupole_coupling_size_MHz": 26.6, "highest_NQR_line_MHz": 7.9}, "Zn2": {"Vzz_1e21_V_per_m2": 6.04, "asymmetry": 0.9, "isotope": "67Zn", "quadrupole_coupling_size_MHz": 17.8, "highest_NQR_line_MHz": 4.79}}}, "ground_state": {"method": "r²SCAN", "program": "dft", "energy_above_hull_meV_per_atom": 82, "magnetic_order": "ferromagnetic", "kind_of_order_is_decided_in_this_method": false}, "notes_on_the_results": {"notes": ["By Löwdin's projections in the DFT code, Ir1's d orbitals hold 8.26 electrons, and dxy + dx²−y² − (dxz + dyz)/2 − dz² is +0.21, with z along the axis of Vzz; Ir2's d orbitals hold 8.44 electrons, and dxy + dx²−y² − (dxz + dyz)/2 − dz² is −0.09, with z along the axis of Vzz. These counts move charge from anions to cations, so they compare only between sites with like neighbours, and to about 0.03 electron. A positive imbalance makes Vzz more positive, but uneven p orbitals, which aren't counted, often outweigh it.", "The gradient at Ir1 and Ir2 is less sure than the known error says.", "At Sr, Zn1 and Zn2, a coarser mesh of k-points may change the gradient by up to a quarter, or by 0.04 × 10²¹ V/m² where it is small.", "Where the asymmetry is near 1, Vzz's sign and axis say little.", "The remaining notes are on the crystal's structure and ground state.", "The magnetic order is undecided, since the lowest states are too close to rank with confidence. DFT often gives a metal weak moments that the real one lacks, so this one's may not be real.", "The moments vanish in a run with spin–orbit coupling, so the magnetic order that is given may exist only without it."]}, "run_times": {"this_property": ["r²SCAN single point with electric field gradients (19 atoms, 720 k-points, spin-polarised): 2.9 min on 16 vCPUs (Intel Xeon).", "r²SCAN single point with electric field gradients on a coarser k-mesh as a check (19 atoms, 400 k-points, spin-polarised): 51 s on 16 vCPUs (Intel Xeon).", "r²SCAN single point (19 atoms, 400 k-points, spin-polarised): 38 s on 16 vCPUs (AMD EPYC).", "Together these used 70 vCPU-minutes."]}}